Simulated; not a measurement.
{"material": "amorphous Zn₀.₆Ti₀.₄O₁.₀₂N₀.₂₅ on 4H-SiC", "family": "amorphous insulators on GaN and silicon carbide", "design": {"channel": "4H-SiC", "host": "Zn", "guest": "Ti", "share": 0.4, "nitrogen": 0.2}, "what": "one periodic stack of amorphous Zn₀.₆Ti₀.₄O₁.₀₂N₀.₂₅ and 4H-SiC(0001), with two interfaces", "formula": "Ti20Zn30C120H24N14O61Si120", "method": "Quenched from the melt with the learned potential PET-MAD, and partly relaxed in r²SCAN with the channel's inner planes held. The barriers use this stack's line-up, HSE06 edges for the channel, and dielectric-dependent PBE0 edges for the vibrating glass. The channel is two mirrored halves, whose backs are capped with hydrogen and face each other across a gap.", "check_against_measurements": {"summary": "Barriers for holes were compared with 18 photoemission values from three groups, mostly of simple oxides on GaN. A change of insulator within one group's values was 0.63 eV off, against 1.03 eV for predicting no change, but among the metal oxides alone it was hardly better than predicting no change. Barriers for electrons failed the same check (1.6 eV off, no better than no change), and oxynitrides, the interface's own dipole and the other properties are unchecked.", "properties": {"barrier for holes": {"bar": "missed, with an error in a change of 0.63 eV, where 0.5 was allowed and predicting no change gives 1.03", "least_change_taken_as_resolved": "0.65 eV"}}, "failed": {"barrier for electrons": "an error in a change of 1.63 eV, against a bar of 0.50 and 1.60 for predicting no change"}}, "known_limit": "Against 12 measured cases on GaN and SiC, ten of this method's conduction edges were within about 0.8 eV, as often high as low. MgO's was about 3 eV too low, and that of an oxide of Al and Ti 1.5 eV too high. So a change in the barrier for electrons between insulators was no better than predicting none.", "caveats": ["By our own rule, a cell is partly crystallised if its cations' strongest Bragg peak is over half a perfect crystal's. Glassy ones have 0.15 to 0.4 of it, and some lie between.", "The hybrid's gaps of these glasses can miss those of real films by about 2 eV either way. Silica's is 9.9 eV against a measured 8.9 (Afanas'ev and Stesmans, 2000), and MgO's barriers on GaN are 2.3 eV for holes and 0.1 for electrons, against a measured 1.2 and 2.8 (Supardan and colleagues, 2019)."], "quench_ps": 14.1, "partly_crystallised": false, "strongest_bragg_peak_of_the_cations": 0.301, "barriers_ev": {"electrons": -0.531, "holes": 1.378}, "r2scan_gap_at_one_k_point_ev": 1.278, "largest_force_left_ev_angstrom": 0.118, "structure_from_learned_potential": {"lattice_angstrom": [[9.228, 5.328, 0.0], [-9.228, 5.328, 0.0], [0.0, 0.0, 45.388]], "sites_fractional": [["Si", 0.0024, 0.5023, 0.6039], ["Si", 0.1681, 0.8323, 0.6047], ["Si", 0.0004, 0.9997, 0.6038], ["Si", 0.1693, 0.3339, 0.604], ["Si", 0.3343, 0.6656, 0.6038], ["Si", 0.3315, 0.1678, 0.6037], ["Si", 0.4997, 0.4999, 0.6029], ["Si", 0.6674, 0.8349, 0.6035], ["Si", 0.5014, 0.001, 0.6039], ["Si", 0.6694, 0.3356, 0.6038], ["Si", 0.8352, 0.6667, 0.6039], ["Si", 0.8356, 0.1654, 0.6032], ["C", 0.169, 0.6673, 0.59], ["C", 0.3338, 0.001, 0.5905], ["C", 0.1656, 0.1666, 0.59], ["C", 0.3325, 0.4994, 0.5894], ["C", 0.4999, 0.8333, 0.5901], ["C", 0.5005, 0.3325, 0.5899], ["C", 0.6686, 0.6676, 0.5899], ["C", 0.8349, 0.9995, 0.5894], ["C", 0.669, 0.1676, 0.5902], ["C", 0.8355, 0.5012, 0.5899], ["C", 0.0017, 0.834, 0.5904], ["C", 0.0021, 0.3343, 0.5905], ["Si", 0.1671, 0.6669, 0.5485], ["Si", 0.3333, 0.0001, 0.5487], ["Si", 0.1663, 0.1667, 0.5483], ["Si", 0.3327, 0.4999, 0.5482], ["Si", 0.4997, 0.8332, 0.5485], ["Si", 0.5, 0.3329, 0.5484], ["Si", 0.6672, 0.667, 0.5484], ["Si", 0.8336, 0.9997, 0.5481], ["Si", 0.667, 0.1668, 0.5485], ["Si", 0.8336, 0.5002, 0.5484], ["Si", 0.0002, 0.8335, 0.5486], ["Si", 0.0005, 0.3337, 0.5486], ["C", 0.1667, 0.5, 0.5346], ["C", 0.3333, 0.8333, 0.5346], ["C", 0.1667, 1.0, 0.5346], ["C", 0.3333, 0.3333, 0.5346], ["C", 0.5, 0.6667, 0.5346], ["C", 0.5, 0.1667, 0.5346], ["C", 0.6667, 0.5, 0.5346], ["C", 0.8333, 0.8333, 0.5346], ["C", 0.6667, 1.0, 0.5346], ["C", 0.8333, 0.3333, 0.5346], ["C", 0.0, 0.6667, 0.5346], ["C", 0.0, 0.1667, 0.5346], ["Si", 0.1667, 0.5, 0.4928], ["Si", 0.3333, 0.8333, 0.4928], ["Si", 0.1667, 1.0, 0.4928], ["Si", 0.3333, 0.3333, 0.4928], ["Si", 0.5, 0.6667, 0.4928], ["Si", 0.5, 0.1667, 0.4928], ["Si", 0.6667, 0.5, 0.4928], ["Si", 0.8333, 0.8333, 0.4928], ["Si", 0.6667, 1.0, 0.4928], ["Si", 0.8333, 0.3333, 0.4928], ["Si", 0.0, 0.6667, 0.4928], ["Si", 0.0, 0.1667, 0.4928], ["C", 0.1667, 0.6667, 0.4789], ["C", 0.3333, 0.0, 0.4789], ["C", 0.1667, 0.1667, 0.4789], ["C", 0.3333, 0.5, 0.4789], ["C", 0.5, 0.8333, 0.4789], ["C", 0.5, 0.3333, 0.4789], ["C", 0.6667, 0.6667, 0.4789], ["C", 0.8333, 0.0, 0.4789], ["C", 0.6667, 0.1667, 0.4789], ["C", 0.8333, 0.5, 0.4789], ["C", 0.0, 0.8333, 0.4789], ["C", 0.0, 0.3333, 0.4789], ["Si", 0.1667, 0.6667, 0.4373], ["Si", 0.3333, 0.0, 0.4373], ["Si", 0.1667, 0.1667, 0.4373], ["Si", 0.3333, 0.5, 0.4373], ["Si", 0.5, 0.8333, 0.4373], ["Si", 0.5, 0.3333, 0.4373], ["Si", 0.6667, 0.6667, 0.4373], ["Si", 0.8333, 0.0, 0.4373], ["Si", 0.6667, 0.1667, 0.4373], ["Si", 0.8333, 0.5, 0.4373], ["Si", 0.0, 0.8333, 0.4373], ["Si", 0.0, 0.3333, 0.4373], ["C", 1.0, 0.5, 0.4236], ["C", 0.1667, 0.8333, 0.4236], ["C", 0.0, 0.0, 0.4236], ["C", 0.1667, 0.3333, 0.4236], ["C", 0.3333, 0.6667, 0.4236], ["C", 0.3333, 0.1667, 0.4236], ["C", 0.5, 0.5, 0.4236], ["C", 0.6667, 0.8333, 0.4236], ["C", 0.5, 1.0, 0.4236], ["C", 0.6667, 0.3333, 0.4236], ["C", 0.8333, 0.6667, 0.4236], ["C", 0.8333, 0.1667, 0.4236], ["Si", 1.0, 0.5, 0.3819], ["Si", 0.1667, 0.8333, 0.3819], ["Si", 0.0, 0.0, 0.3819], ["Si", 0.1667, 0.3333, 0.3819], ["Si", 0.3333, 0.6667, 0.3819], ["Si", 0.3333, 0.1667, 0.3819], ["Si", 0.5, 0.5, 0.3819], ["Si", 0.6667, 0.8333, 0.3819], ["Si", 0.5, 1.0, 0.3819], ["Si", 0.6667, 0.3333, 0.3819], ["Si", 0.8333, 0.6667, 0.3819], ["Si", 0.8333, 0.1667, 0.3819], ["C", 0.1667, 0.6667, 0.368], ["C", 0.3333, 0.0, 0.368], ["C", 0.1667, 0.1667, 0.368], ["C", 0.3333, 0.5, 0.368], ["C", 0.5, 0.8333, 0.368], ["C", 0.5, 0.3333, 0.368], ["C", 0.6667, 0.6667, 0.368], ["C", 0.8333, 0.0, 0.368], ["C", 0.6667, 0.1667, 0.368], ["C", 0.8333, 0.5, 0.368], ["C", 0.0, 0.8333, 0.368], ["C", 0.0, 0.3333, 0.368], ["H", 0.1667, 0.6667, 0.3444], ["H", 0.3333, 0.0, 0.3444], ["H", 0.1667, 0.1667, 0.3444], ["H", 0.3333, 0.5, 0.3444], ["H", 0.5, 0.8333, 0.3444], ["H", 0.5, 0.3333, 0.3444], ["H", 0.6667, 0.6667, 0.3444], ["H", 0.8333, 0.0, 0.3444], ["H", 0.6667, 0.1667, 0.3444], ["H", 0.8333, 0.5, 0.3444], ["H", 0.0, 0.8333, 0.3444], ["H", 0.0, 0.3333, 0.3444], ["Si", 0.999, 0.5058, 0.9997], ["Si", 0.1687, 0.8377, 0.0007], ["Si", 0.9999, 0.0031, 0.9993], ["Si", 0.1666, 0.3352, 0.0009], ["Si", 0.3338, 0.6674, 0.9986], ["Si", 0.3342, 0.1718, 0.9986], ["Si", 0.4985, 0.5042, 0.9999], ["Si", 0.6656, 0.8345, 0.0005], ["Si", 0.5009, 0.0028, 0.9994], ["Si", 0.6629, 0.337, 0.9999], ["Si", 0.8343, 0.6711, 0.0008], ["Si", 0.8327, 0.1711, 0.9977], ["C", 0.1681, 0.6694, 0.0133], ["C", 0.3343, 0.0045, 0.013], ["C", 0.1669, 0.1681, 0.0137], ["C", 0.3331, 0.5032, 0.0139], ["C", 0.498, 0.8342, 0.0133], ["C", 0.4978, 0.3373, 0.0138], ["C", 0.6662, 0.668, 0.0141], ["C", 0.8327, 0.0036, 0.0131], ["C", 0.6664, 0.1703, 0.0131], ["C", 0.8324, 0.5025, 0.0137], ["C", 0.0016, 0.8369, 0.014], ["C", 0.999, 0.3376, 0.013], ["Si", 0.1672, 0.6669, 0.0553], ["Si", 0.3336, 0.0011, 0.0551], ["Si", 0.1668, 0.1667, 0.0553], ["Si", 0.3336, 0.5008, 0.0555], ["Si", 0.4994, 0.8334, 0.0552], ["Si", 0.4993, 0.3339, 0.0553], ["Si", 0.6665, 0.6666, 0.0556], ["Si", 0.8333, 0.0011, 0.055], ["Si", 0.6668, 0.1671, 0.0549], ["Si", 0.8331, 0.5001, 0.0555], ["Si", 0.0003, 0.8342, 0.0556], ["Si", 0.9993, 0.3339, 0.0551], ["C", 0.1667, 0.5, 0.0692], ["C", 0.3333, 0.8333, 0.0692], ["C", 0.1667, 1.0, 0.0692], ["C", 0.3333, 0.3333, 0.0692], ["C", 0.5, 0.6667, 0.0692], ["C", 0.5, 0.1667, 0.0692], ["C", 0.6667, 0.5, 0.0692], ["C", 0.8333, 0.8333, 0.0692], ["C", 0.6667, 1.0, 0.0692], ["C", 0.8333, 0.3333, 0.0692], ["C", 0.0, 0.6667, 0.0692], ["C", 0.0, 0.1667, 0.0692], ["Si", 0.1667, 0.5, 0.1109], ["Si", 0.3333, 0.8333, 0.1109], ["Si", 0.1667, 1.0, 0.1109], ["Si", 0.3333, 0.3333, 0.1109], ["Si", 0.5, 0.6667, 0.1109], ["Si", 0.5, 0.1667, 0.1109], ["Si", 0.6667, 0.5, 0.1109], ["Si", 0.8333, 0.8333, 0.1109], ["Si", 0.6667, 1.0, 0.1109], ["Si", 0.8333, 0.3333, 0.1109], ["Si", 0.0, 0.6667, 0.1109], ["Si", 0.0, 0.1667, 0.1109], ["C", 0.1667, 0.6667, 0.1248], ["C", 0.3333, 0.0, 0.1248], ["C", 0.1667, 0.1667, 0.1248], ["C", 0.3333, 0.5, 0.1248], ["C", 0.5, 0.8333, 0.1248], ["C", 0.5, 0.3333, 0.1248], ["C", 0.6667, 0.6667, 0.1248], ["C", 0.8333, 0.0, 0.1248], ["C", 0.6667, 0.1667, 0.1248], ["C", 0.8333, 0.5, 0.1248], ["C", 0.0, 0.8333, 0.1248], ["C", 0.0, 0.3333, 0.1248], ["Si", 0.1667, 0.6667, 0.1664], ["Si", 0.3333, 0.0, 0.1664], ["Si", 0.1667, 0.1667, 0.1664], ["Si", 0.3333, 0.5, 0.1664], ["Si", 0.5, 0.8333, 0.1664], ["Si", 0.5, 0.3333, 0.1664], ["Si", 0.6667, 0.6667, 0.1664], ["Si", 0.8333, 0.0, 0.1664], ["Si", 0.6667, 0.1667, 0.1664], ["Si", 0.8333, 0.5, 0.1664], ["Si", 0.0, 0.8333, 0.1664], ["Si", 0.0, 0.3333, 0.1664], ["C", 1.0, 0.5, 0.1802], ["C", 0.1667, 0.8333, 0.1802], ["C", 0.0, 0.0, 0.1802], ["C", 0.1667, 0.3333, 0.1802], ["C", 0.3333, 0.6667, 0.1802], ["C", 0.3333, 0.1667, 0.1802], ["C", 0.5, 0.5, 0.1802], ["C", 0.6667, 0.8333, 0.1802], ["C", 0.5, 1.0, 0.1802], ["C", 0.6667, 0.3333, 0.1802], ["C", 0.8333, 0.6667, 0.1802], ["C", 0.8333, 0.1667, 0.1802], ["Si", 1.0, 0.5, 0.2219], ["Si", 0.1667, 0.8333, 0.2219], ["Si", 0.0, 0.0, 0.2219], ["Si", 0.1667, 0.3333, 0.2219], ["Si", 0.3333, 0.6667, 0.2219], ["Si", 0.3333, 0.1667, 0.2219], ["Si", 0.5, 0.5, 0.2219], ["Si", 0.6667, 0.8333, 0.2219], ["Si", 0.5, 1.0, 0.2219], ["Si", 0.6667, 0.3333, 0.2219], ["Si", 0.8333, 0.6667, 0.2219], ["Si", 0.8333, 0.1667, 0.2219], ["C", 0.1667, 0.6667, 0.2358], ["C", 0.3333, 0.0, 0.2358], ["C", 0.1667, 0.1667, 0.2358], ["C", 0.3333, 0.5, 0.2358], ["C", 0.5, 0.8333, 0.2358], ["C", 0.5, 0.3333, 0.2358], ["C", 0.6667, 0.6667, 0.2358], ["C", 0.8333, 0.0, 0.2358], ["C", 0.6667, 0.1667, 0.2358], ["C", 0.8333, 0.5, 0.2358], ["C", 0.0, 0.8333, 0.2358], ["C", 0.0, 0.3333, 0.2358], ["H", 0.1667, 0.6667, 0.2594], ["H", 0.3333, 0.0, 0.2594], ["H", 0.1667, 0.1667, 0.2594], ["H", 0.3333, 0.5, 0.2594], ["H", 0.5, 0.8333, 0.2594], ["H", 0.5, 0.3333, 0.2594], ["H", 0.6667, 0.6667, 0.2594], ["H", 0.8333, 0.0, 0.2594], ["H", 0.6667, 0.1667, 0.2594], ["H", 0.8333, 0.5, 0.2594], ["H", 0.0, 0.8333, 0.2594], ["H", 0.0, 0.3333, 0.2594], ["Ti", 0.0591, 0.6433, 0.8201], ["Ti", 0.7913, 0.6627, 0.835], ["O", 0.307, 0.5258, 0.8034], ["O", 0.1708, 0.1391, 0.7988], ["O", 0.3918, 0.3389, 0.8355], ["O", 0.3877, 0.0714, 0.7998], ["O", 0.3327, 0.6769, 0.7495], ["Zn", 0.7055, 0.8956, 0.8489], ["O", 0.5011, 0.0007, 0.9634], ["O", 0.3562, 0.8644, 0.6913], ["Zn", 0.8288, 0.3555, 0.8328], ["Zn", 0.1567, 0.1644, 0.9395], ["O", 0.8345, 0.9687, 0.8072], ["O", 0.4699, 0.1403, 0.8543], ["O", 0.8675, 0.3555, 0.6908], ["N", 0.7117, 0.2224, 0.7977], ["N", 0.5586, 0.2278, 0.9087], ["O", 0.3334, 0.66, 0.9616], ["N", 0.4883, 0.508, 0.6398], ["Zn", 0.5242, 0.191, 0.7688], ["O", 0.8419, 0.6986, 0.7418], ["Ti", 0.5402, 0.3801, 0.7205], ["O", 0.8388, 0.8307, 0.857], ["O", 0.6328, 0.6426, 0.8115], ["O", 0.0071, 0.6825, 0.6909], ["O", 0.9976, 0.5226, 0.9625], ["Zn", 0.8182, 0.1163, 0.7888], ["O", 0.165, 0.9961, 0.8515], ["O", 0.1798, 0.3797, 0.7522], ["Zn", 0.9986, 0.336, 0.6622], ["Ti", 0.8679, 0.0533, 0.7265], ["O", 0.0274, 0.0675, 0.7447], ["O", 0.8367, 0.6653, 0.6405], ["O", 0.0037, 0.5032, 0.64], ["O", 0.1862, 0.5027, 0.6902], ["O", 0.699, 0.0668, 0.9034], ["Ti", 0.2954, 0.4713, 0.9375], ["O", 0.6697, 0.5147, 0.6943], ["N", 0.8331, 0.1773, 0.9595], ["O", 0.934, 0.3152, 0.8622], ["Zn", 0.3655, 0.8373, 0.9399], ["O", 0.463, 0.0049, 0.7453], ["O", 0.6369, 0.5144, 0.9161], ["O", 0.1596, 0.8199, 0.6403], ["O", 0.1992, 0.0287, 0.6895], ["Zn", 0.7152, 0.7976, 0.7824], ["N", 0.6751, 0.8493, 0.6413], ["Zn", 0.5105, 0.852, 0.7411], ["Ti", 0.0066, 0.6973, 0.7304], ["O", 0.008, 0.5366, 0.7448], ["O", 0.176, 0.3343, 0.641], ["O", 0.6644, 0.8219, 0.9647], ["Zn", 0.012, 0.8371, 0.6642], ["O", 0.5029, 0.0055, 0.6398], ["Zn", 0.8226, 0.4877, 0.6678], ["Zn", 0.6683, 0.3996, 0.8836], ["N", 0.17, 0.3397, 0.9633], ["Zn", 0.0911, 0.496, 0.8757], ["Ti", 0.8221, 0.9965, 0.6641], ["Ti", 0.4381, 0.5246, 0.8291], ["O", 0.9568, 0.7478, 0.812], ["O", 0.001, 0.0017, 0.641], ["Ti", 0.3278, 0.1428, 0.8333], ["O", 0.0008, 0.0903, 0.9076], ["O", 0.5082, 0.1826, 0.6992], ["O", 0.4967, 0.6639, 0.691], ["Ti", 0.5027, 0.3263, 0.9343], ["Zn", 0.824, 0.0002, 0.9415], ["N", 0.6959, 0.8595, 0.7436], ["Zn", 0.6639, 0.663, 0.6584], ["Zn", 0.9406, 0.8938, 0.8955], ["O", 0.3629, 0.2252, 0.7462], ["O", 0.0179, 0.7651, 0.9072], ["Zn", 0.3443, 0.5347, 0.7244], ["O", 0.6738, 0.3564, 0.7454], ["N", 0.7789, 0.4983, 0.8493], ["Zn", 0.5056, 0.8497, 0.665], ["Ti", 0.337, 0.9932, 0.7115], ["O", 0.0018, 0.0054, 0.9635], ["Zn", 0.8974, 0.1694, 0.8888], ["Ti", 0.8404, 0.3579, 0.7689], ["Zn", 0.7018, 0.1982, 0.7091], ["O", 0.6703, 0.3382, 0.6398], ["N", 0.9923, 0.4616, 0.7991], ["Ti", 0.0036, 0.6927, 0.9442], ["O", 0.4297, 0.6098, 0.8607], ["N", 0.8444, 0.6809, 0.9624], ["Ti", 0.1937, 0.2089, 0.7619], ["O", 0.1472, 0.4664, 0.9137], ["N", 0.1604, 0.6739, 0.8547], ["Zn", 0.184, 0.8455, 0.8789], ["O", 0.323, 0.1706, 0.6399], ["O", 0.3405, 0.1841, 0.9623], ["N", 0.5583, 0.9377, 0.8489], ["O", 0.8495, 0.1585, 0.6393], ["Zn", 0.498, 0.1739, 0.6565], ["O", 0.0047, 0.1466, 0.689], ["O", 0.332, 0.3391, 0.6902], ["O", 0.4969, 0.5161, 0.963], ["Zn", 0.3786, 0.7627, 0.8634], ["Ti", 0.3604, 0.5112, 0.6655], ["Zn", 0.0002, 0.3487, 0.9448], ["Ti", 0.196, 0.5507, 0.7773], ["Zn", 0.6615, 0.1694, 0.941], ["O", 0.3328, 0.6614, 0.6406], ["Ti", 0.6845, 0.6719, 0.9408], ["O", 0.1739, 0.8693, 0.7387], ["O", 0.3416, 0.3456, 0.9183], ["Zn", 0.5601, 0.0708, 0.8221], ["Zn", 0.2893, 0.9063, 0.7745], ["Zn", 0.1713, 0.6687, 0.6673], ["Zn", 0.0122, 0.9693, 0.8223], ["Ti", 0.6993, 0.705, 0.7202], ["O", 0.752, 0.812, 0.9148], ["O", 0.5263, 0.5291, 0.7375], ["N", 0.3653, 0.8837, 0.8993], ["O", 0.8214, 0.8362, 0.6905], ["Ti", 0.5316, 0.0454, 0.8856], ["O", 0.1671, 0.8283, 0.9637], ["O", 0.7174, 0.0255, 0.6941], ["N", 0.8561, 0.207, 0.7456], ["Ti", 0.1884, 0.1753, 0.6723], ["O", 0.6473, 0.3385, 0.9642], ["O", 0.2097, 0.7271, 0.7935], ["Zn", 0.0291, 0.3923, 0.7194]]}, "structure_after_r2scan": {"lattice_angstrom": [[9.228, 5.328, 0.0], [-9.228, 5.328, 0.0], [0.0, 0.0, 45.388]], "sites_fractional": [["Si", 0.0011, 0.5007, 0.6038], ["Si", 0.1672, 0.8308, 0.6047], ["Si", 0.0002, 0.9981, 0.6038], ["Si", 0.1682, 0.3319, 0.604], ["Si", 0.3332, 0.6641, 0.6038], ["Si", 0.3305, 0.1659, 0.6035], ["Si", 0.4985, 0.4977, 0.6031], ["Si", 0.6664, 0.8333, 0.6036], ["Si", 0.5004, 0.0004, 0.6038], ["Si", 0.6688, 0.3342, 0.6039], ["Si", 0.8344, 0.6651, 0.604], ["Si", 0.8343, 0.1637, 0.6033], ["C", 0.168, 0.6659, 0.5901], ["C", 0.3327, 0.9996, 0.5905], ["C", 0.1649, 0.1652, 0.59], ["C", 0.3318, 0.4982, 0.5895], ["C", 0.499, 0.8324, 0.5903], ["C", 0.4999, 0.3311, 0.59], ["C", 0.6677, 0.6661, 0.5902], ["C", 0.8343, 0.9983, 0.5896], ["C", 0.6684, 0.1665, 0.5902], ["C", 0.8346, 0.5, 0.59], ["C", 0.0009, 0.8325, 0.5905], ["C", 0.001, 0.3328, 0.5906], ["Si", 0.167, 0.6666, 0.5485], ["Si", 0.333, 0.9998, 0.5486], ["Si", 0.1662, 0.1663, 0.5483], ["Si", 0.3326, 0.4996, 0.5482], ["Si", 0.4996, 0.833, 0.5485], ["Si", 0.5, 0.3327, 0.5484], ["Si", 0.667, 0.6667, 0.5485], ["Si", 0.8335, 0.9994, 0.5482], ["Si", 0.667, 0.1667, 0.5485], ["Si", 0.8334, 0.5, 0.5484], ["Si", 0.0001, 0.8332, 0.5486], ["Si", 0.0003, 0.3333, 0.5486], ["C", 0.1667, 0.5, 0.5346], ["C", 0.3333, 0.8333, 0.5346], ["C", 0.1667, 1.0, 0.5346], ["C", 0.3333, 0.3333, 0.5346], ["C", 0.5, 0.6667, 0.5346], ["C", 0.5, 0.1667, 0.5346], ["C", 0.6667, 0.5, 0.5346], ["C", 0.8333, 0.8333, 0.5346], ["C", 0.6667, 1.0, 0.5346], ["C", 0.8333, 0.3333, 0.5346], ["C", 0.0, 0.6667, 0.5346], ["C", 0.0, 0.1667, 0.5346], ["Si", 0.1667, 0.5, 0.4928], ["Si", 0.3333, 0.8333, 0.4928], ["Si", 0.1667, 1.0, 0.4928], ["Si", 0.3333, 0.3333, 0.4928], ["Si", 0.5, 0.6667, 0.4928], ["Si", 0.5, 0.1667, 0.4928], ["Si", 0.6667, 0.5, 0.4928], ["Si", 0.8333, 0.8333, 0.4928], ["Si", 0.6667, 1.0, 0.4928], ["Si", 0.8333, 0.3333, 0.4928], ["Si", 0.0, 0.6667, 0.4928], ["Si", 0.0, 0.1667, 0.4928], ["C", 0.1667, 0.6667, 0.4789], ["C", 0.3333, 0.0, 0.4789], ["C", 0.1667, 0.1667, 0.4789], ["C", 0.3333, 0.5, 0.4789], ["C", 0.5, 0.8333, 0.4789], ["C", 0.5, 0.3333, 0.4789], ["C", 0.6667, 0.6667, 0.4789], ["C", 0.8333, 0.0, 0.4789], ["C", 0.6667, 0.1667, 0.4789], ["C", 0.8333, 0.5, 0.4789], ["C", 0.0, 0.8333, 0.4789], ["C", 0.0, 0.3333, 0.4789], ["Si", 0.1667, 0.6667, 0.4373], ["Si", 0.3333, 0.0, 0.4373], ["Si", 0.1667, 0.1667, 0.4373], ["Si", 0.3333, 0.5, 0.4373], ["Si", 0.5, 0.8333, 0.4373], ["Si", 0.5, 0.3333, 0.4373], ["Si", 0.6667, 0.6667, 0.4373], ["Si", 0.8333, 0.0, 0.4373], ["Si", 0.6667, 0.1667, 0.4373], ["Si", 0.8333, 0.5, 0.4373], ["Si", 0.0, 0.8333, 0.4373], ["Si", 0.0, 0.3333, 0.4373], ["C", 1.0, 0.5, 0.4236], ["C", 0.1667, 0.8333, 0.4236], ["C", 0.0, 0.0, 0.4236], ["C", 0.1667, 0.3333, 0.4236], ["C", 0.3333, 0.6667, 0.4236], ["C", 0.3333, 0.1667, 0.4236], ["C", 0.5, 0.5, 0.4236], ["C", 0.6667, 0.8333, 0.4236], ["C", 0.5, 1.0, 0.4236], ["C", 0.6667, 0.3333, 0.4236], ["C", 0.8333, 0.6667, 0.4236], ["C", 0.8333, 0.1667, 0.4236], ["Si", 1.0, 0.5, 0.3819], ["Si", 0.1667, 0.8333, 0.3819], ["Si", 0.0, 0.0, 0.3819], ["Si", 0.1667, 0.3333, 0.3819], ["Si", 0.3333, 0.6667, 0.3819], ["Si", 0.3333, 0.1667, 0.3819], ["Si", 0.5, 0.5, 0.3819], ["Si", 0.6667, 0.8333, 0.3819], ["Si", 0.5, 1.0, 0.3819], ["Si", 0.6667, 0.3333, 0.3819], ["Si", 0.8333, 0.6667, 0.3819], ["Si", 0.8333, 0.1667, 0.3819], ["C", 0.1667, 0.6667, 0.368], ["C", 0.3333, 0.0, 0.368], ["C", 0.1667, 0.1667, 0.368], ["C", 0.3333, 0.5, 0.368], ["C", 0.5, 0.8333, 0.368], ["C", 0.5, 0.3333, 0.368], ["C", 0.6667, 0.6667, 0.368], ["C", 0.8333, 0.0, 0.368], ["C", 0.6667, 0.1667, 0.368], ["C", 0.8333, 0.5, 0.368], ["C", 0.0, 0.8333, 0.368], ["C", 0.0, 0.3333, 0.368], ["H", 0.1667, 0.6667, 0.3444], ["H", 0.3333, 0.0, 0.3444], ["H", 0.1667, 0.1667, 0.3444], ["H", 0.3333, 0.5, 0.3444], ["H", 0.5, 0.8333, 0.3444], ["H", 0.5, 0.3333, 0.3444], ["H", 0.6667, 0.6667, 0.3444], ["H", 0.8333, 0.0, 0.3444], ["H", 0.6667, 0.1667, 0.3444], ["H", 0.8333, 0.5, 0.3444], ["H", 0.0, 0.8333, 0.3444], ["H", 0.0, 0.3333, 0.3444], ["Si", 0.9987, 0.5033, 0.0001], ["Si", 0.168, 0.8349, 0.0009], ["Si", 0.9998, 0.0009, 0.9996], ["Si", 0.1663, 0.333, 0.0012], ["Si", 0.3333, 0.6648, 0.999], ["Si", 0.3339, 0.1693, 0.999], ["Si", 0.4985, 0.5022, 0.0002], ["Si", 0.6655, 0.832, 0.0006], ["Si", 0.5001, 0.0001, 0.9996], ["Si", 0.6622, 0.3343, 0.0001], ["Si", 0.8345, 0.6688, 0.0009], ["Si", 0.8323, 0.1686, 0.9979], ["C", 0.1677, 0.6674, 0.0135], ["C", 0.3339, 0.002, 0.0132], ["C", 0.1667, 0.1662, 0.0139], ["C", 0.333, 0.501, 0.0141], ["C", 0.4982, 0.8322, 0.0134], ["C", 0.4977, 0.3353, 0.0139], ["C", 0.6664, 0.6662, 0.0143], ["C", 0.8325, 0.0014, 0.0132], ["C", 0.666, 0.168, 0.0132], ["C", 0.8318, 0.5001, 0.0138], ["C", 0.0015, 0.8351, 0.0141], ["C", 0.9988, 0.3354, 0.0132], ["Si", 0.1671, 0.6665, 0.0553], ["Si", 0.3333, 0.0006, 0.0551], ["Si", 0.1668, 0.1663, 0.0553], ["Si", 0.3334, 0.5004, 0.0556], ["Si", 0.4994, 0.8329, 0.0552], ["Si", 0.4992, 0.3335, 0.0554], ["Si", 0.6666, 0.6662, 0.0556], ["Si", 0.8331, 0.0006, 0.055], ["Si", 0.6667, 0.1666, 0.055], ["Si", 0.8329, 0.4997, 0.0554], ["Si", 0.0003, 0.8338, 0.0555], ["Si", 0.9992, 0.3335, 0.0551], ["C", 0.1667, 0.5, 0.0692], ["C", 0.3333, 0.8333, 0.0692], ["C", 0.1667, 1.0, 0.0692], ["C", 0.3333, 0.3333, 0.0692], ["C", 0.5, 0.6667, 0.0692], ["C", 0.5, 0.1667, 0.0692], ["C", 0.6667, 0.5, 0.0692], ["C", 0.8333, 0.8333, 0.0692], ["C", 0.6667, 1.0, 0.0692], ["C", 0.8333, 0.3333, 0.0692], ["C", 0.0, 0.6667, 0.0692], ["C", 0.0, 0.1667, 0.0692], ["Si", 0.1667, 0.5, 0.1109], ["Si", 0.3333, 0.8333, 0.1109], ["Si", 0.1667, 1.0, 0.1109], ["Si", 0.3333, 0.3333, 0.1109], ["Si", 0.5, 0.6667, 0.1109], ["Si", 0.5, 0.1667, 0.1109], ["Si", 0.6667, 0.5, 0.1109], ["Si", 0.8333, 0.8333, 0.1109], ["Si", 0.6667, 1.0, 0.1109], ["Si", 0.8333, 0.3333, 0.1109], ["Si", 0.0, 0.6667, 0.1109], ["Si", 0.0, 0.1667, 0.1109], ["C", 0.1667, 0.6667, 0.1248], ["C", 0.3333, 0.0, 0.1248], ["C", 0.1667, 0.1667, 0.1248], ["C", 0.3333, 0.5, 0.1248], ["C", 0.5, 0.8333, 0.1248], ["C", 0.5, 0.3333, 0.1248], ["C", 0.6667, 0.6667, 0.1248], ["C", 0.8333, 0.0, 0.1248], ["C", 0.6667, 0.1667, 0.1248], ["C", 0.8333, 0.5, 0.1248], ["C", 0.0, 0.8333, 0.1248], ["C", 0.0, 0.3333, 0.1248], ["Si", 0.1667, 0.6667, 0.1664], ["Si", 0.3333, 0.0, 0.1664], ["Si", 0.1667, 0.1667, 0.1664], ["Si", 0.3333, 0.5, 0.1664], ["Si", 0.5, 0.8333, 0.1664], ["Si", 0.5, 0.3333, 0.1664], ["Si", 0.6667, 0.6667, 0.1664], ["Si", 0.8333, 0.0, 0.1664], ["Si", 0.6667, 0.1667, 0.1664], ["Si", 0.8333, 0.5, 0.1664], ["Si", 0.0, 0.8333, 0.1664], ["Si", 0.0, 0.3333, 0.1664], ["C", 1.0, 0.5, 0.1802], ["C", 0.1667, 0.8333, 0.1802], ["C", 0.0, 0.0, 0.1802], ["C", 0.1667, 0.3333, 0.1802], ["C", 0.3333, 0.6667, 0.1802], ["C", 0.3333, 0.1667, 0.1802], ["C", 0.5, 0.5, 0.1802], ["C", 0.6667, 0.8333, 0.1802], ["C", 0.5, 1.0, 0.1802], ["C", 0.6667, 0.3333, 0.1802], ["C", 0.8333, 0.6667, 0.1802], ["C", 0.8333, 0.1667, 0.1802], ["Si", 1.0, 0.5, 0.2219], ["Si", 0.1667, 0.8333, 0.2219], ["Si", 0.0, 0.0, 0.2219], ["Si", 0.1667, 0.3333, 0.2219], ["Si", 0.3333, 0.6667, 0.2219], ["Si", 0.3333, 0.1667, 0.2219], ["Si", 0.5, 0.5, 0.2219], ["Si", 0.6667, 0.8333, 0.2219], ["Si", 0.5, 1.0, 0.2219], ["Si", 0.6667, 0.3333, 0.2219], ["Si", 0.8333, 0.6667, 0.2219], ["Si", 0.8333, 0.1667, 0.2219], ["C", 0.1667, 0.6667, 0.2358], ["C", 0.3333, 0.0, 0.2358], ["C", 0.1667, 0.1667, 0.2358], ["C", 0.3333, 0.5, 0.2358], ["C", 0.5, 0.8333, 0.2358], ["C", 0.5, 0.3333, 0.2358], ["C", 0.6667, 0.6667, 0.2358], ["C", 0.8333, 0.0, 0.2358], ["C", 0.6667, 0.1667, 0.2358], ["C", 0.8333, 0.5, 0.2358], ["C", 0.0, 0.8333, 0.2358], ["C", 0.0, 0.3333, 0.2358], ["H", 0.1667, 0.6667, 0.2594], ["H", 0.3333, 0.0, 0.2594], ["H", 0.1667, 0.1667, 0.2594], ["H", 0.3333, 0.5, 0.2594], ["H", 0.5, 0.8333, 0.2594], ["H", 0.5, 0.3333, 0.2594], ["H", 0.6667, 0.6667, 0.2594], ["H", 0.8333, 0.0, 0.2594], ["H", 0.6667, 0.1667, 0.2594], ["H", 0.8333, 0.5, 0.2594], ["H", 0.0, 0.8333, 0.2594], ["H", 0.0, 0.3333, 0.2594], ["Ti", 0.0671, 0.6335, 0.8193], ["Ti", 0.7955, 0.6499, 0.835], ["O", 0.3072, 0.5152, 0.8043], ["O", 0.1778, 0.1282, 0.7983], ["O", 0.3972, 0.3259, 0.8352], ["O", 0.3958, 0.0589, 0.7993], ["O", 0.344, 0.6645, 0.7497], ["Zn", 0.7092, 0.8797, 0.8491], ["O", 0.4995, 0.9964, 0.9637], ["O", 0.3578, 0.8546, 0.6906], ["Zn", 0.833, 0.3459, 0.8324], ["Zn", 0.1564, 0.1598, 0.9399], ["O", 0.8405, 0.9562, 0.8074], ["O", 0.4775, 0.128, 0.8537], ["O", 0.87, 0.3493, 0.6907], ["N", 0.7189, 0.2095, 0.7975], ["N", 0.5555, 0.2162, 0.909], ["O", 0.3325, 0.6543, 0.9621], ["N", 0.4871, 0.5028, 0.6403], ["Zn", 0.5362, 0.1762, 0.7687], ["O", 0.851, 0.6894, 0.7418], ["Ti", 0.5531, 0.3725, 0.7221], ["O", 0.8428, 0.8158, 0.8573], ["O", 0.6337, 0.6308, 0.8124], ["O", 0.0099, 0.675, 0.6908], ["O", 0.9977, 0.5186, 0.9629], ["Zn", 0.825, 0.1018, 0.7876], ["O", 0.1725, 0.9825, 0.8501], ["O", 0.1901, 0.3679, 0.7525], ["Zn", 0.0017, 0.3355, 0.6613], ["Ti", 0.8769, 0.0438, 0.7265], ["O", 0.0336, 0.0538, 0.7445], ["O", 0.8355, 0.6631, 0.6407], ["O", 0.0023, 0.5014, 0.6401], ["O", 0.1861, 0.4964, 0.6899], ["O", 0.6967, 0.0543, 0.904], ["Ti", 0.2948, 0.4667, 0.938], ["O", 0.6758, 0.5053, 0.695], ["N", 0.8327, 0.173, 0.9596], ["O", 0.9325, 0.3029, 0.8627], ["Zn", 0.3626, 0.8324, 0.9407], ["O", 0.469, 0.9932, 0.7442], ["O", 0.6393, 0.5053, 0.9166], ["O", 0.1593, 0.8184, 0.6405], ["O", 0.202, 0.0234, 0.6898], ["Zn", 0.7155, 0.7841, 0.783], ["N", 0.6713, 0.8438, 0.6418], ["Zn", 0.5182, 0.841, 0.7385], ["Ti", 0.0136, 0.6859, 0.7302], ["O", 0.0156, 0.5248, 0.7449], ["O", 0.1732, 0.3297, 0.6411], ["O", 0.6664, 0.8175, 0.9648], ["Zn", 0.0097, 0.8303, 0.6643], ["O", 0.5024, 0.0058, 0.6399], ["Zn", 0.8258, 0.4845, 0.6673], ["Zn", 0.6654, 0.3869, 0.884], ["N", 0.1691, 0.3352, 0.9635], ["Zn", 0.0934, 0.4828, 0.8749], ["Ti", 0.8213, 0.9917, 0.6636], ["Ti", 0.4396, 0.511, 0.8294], ["O", 0.9613, 0.7343, 0.8122], ["O", 0.0002, 0.999, 0.6412], ["Ti", 0.3356, 0.1298, 0.8324], ["O", 0.0017, 0.0802, 0.9076], ["O", 0.5106, 0.1755, 0.6991], ["O", 0.4973, 0.6497, 0.6924], ["Ti", 0.5019, 0.3185, 0.9345], ["Zn", 0.8226, 0.9941, 0.942], ["N", 0.7042, 0.8504, 0.7442], ["Zn", 0.6616, 0.6579, 0.6586], ["Zn", 0.9398, 0.8822, 0.8965], ["O", 0.3713, 0.2156, 0.7463], ["O", 0.0203, 0.7569, 0.9067], ["Zn", 0.352, 0.5172, 0.725], ["O", 0.6832, 0.3503, 0.7467], ["N", 0.7774, 0.485, 0.85], ["Zn", 0.5017, 0.8451, 0.6627], ["Ti", 0.3389, 0.9839, 0.7109], ["O", 0.0011, 0.0026, 0.9638], ["Zn", 0.895, 0.156, 0.889], ["Ti", 0.8482, 0.3462, 0.7689], ["Zn", 0.7008, 0.1849, 0.7041], ["O", 0.6704, 0.3366, 0.64], ["N", 0.9965, 0.4505, 0.7993], ["Ti", 0.003, 0.6857, 0.944], ["O", 0.433, 0.5948, 0.8615], ["N", 0.8458, 0.6771, 0.9625], ["Ti", 0.2011, 0.1961, 0.7614], ["O", 0.1477, 0.4611, 0.9137], ["N", 0.1666, 0.6617, 0.8542], ["Zn", 0.1854, 0.8314, 0.8784], ["O", 0.3211, 0.1679, 0.64], ["O", 0.3399, 0.1806, 0.9626], ["N", 0.5619, 0.9224, 0.8491], ["O", 0.8475, 0.154, 0.6398], ["Zn", 0.4966, 0.1744, 0.6562], ["O", 0.0035, 0.1365, 0.6894], ["O", 0.3236, 0.3312, 0.6904], ["O", 0.4974, 0.5132, 0.9633], ["Zn", 0.3819, 0.7498, 0.8627], ["Ti", 0.3597, 0.5049, 0.666], ["Zn", 0.9996, 0.3438, 0.9445], ["Ti", 0.2044, 0.5408, 0.7764], ["Zn", 0.6608, 0.1639, 0.9413], ["O", 0.3331, 0.6585, 0.6408], ["Ti", 0.6839, 0.6652, 0.9408], ["O", 0.1798, 0.8593, 0.7382], ["O", 0.3441, 0.3422, 0.9189], ["Zn", 0.5692, 0.0567, 0.8218], ["Zn", 0.2992, 0.8959, 0.7734], ["Zn", 0.1722, 0.6655, 0.6666], ["Zn", 0.0192, 0.9562, 0.8212], ["Ti", 0.7083, 0.6969, 0.7206], ["O", 0.749, 0.804, 0.9145], ["O", 0.5377, 0.5205, 0.7391], ["N", 0.366, 0.8723, 0.8996], ["O", 0.8246, 0.8289, 0.6907], ["Ti", 0.5321, 0.0325, 0.8857], ["O", 0.165, 0.8223, 0.9639], ["O", 0.7194, 0.0154, 0.6949], ["N", 0.8714, 0.1999, 0.7462], ["Ti", 0.1868, 0.167, 0.6718], ["O", 0.6454, 0.3332, 0.9644], ["O", 0.2155, 0.7164, 0.7925], ["Zn", 0.0317, 0.3791, 0.7188]]}, "definitions": "The barrier for holes is the channel's valence edge less the insulator's, and that for electrons is the insulator's conduction edge less the channel's. By our own rule, the glass's valence edge passes over one filled level for every 20 anions, which in oxides usually puts it 0.2 to 0.7 eV under the highest, and with nitrogen can put it further. Its conduction edge passes over up to as many empty levels that are spread over fewer than ten atoms.", "run_times": ["r²SCAN and HSE06 on the channel's crystal (8 atoms): 8 s on 16 vCPUs (Intel Xeon).", "melt, quench and vibrations of the glass with PET-MAD, 6 runs (125 atoms): 2,116 to 4,149 s each on 4 vCPUs (AMD EPYC).", "r²SCAN relaxation of the glass in the DFT code, 6 runs (125 atoms): 330 to 1,389 s each on 16 vCPUs (AMD EPYC, Intel Xeon).", "levels of the glass in the DFT code, once with HSE06 and twice with dielectric-dependent PBE0, 6 runs (125 atoms): 456 to 1,159 s each on 16 vCPUs (AMD EPYC, Intel Xeon).", "melt and quench of the insulator on the channel with PET-MAD, 10 runs (293 atoms): 778 to 2,453 s each on 16 vCPUs (AMD EPYC, Intel Xeon).", "r²SCAN relaxation of the stack in the DFT code, 10 runs (389 atoms): 245 to 793 s each on 16 vCPUs (AMD EPYC, Intel Xeon)."]}